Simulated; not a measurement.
{"material": "Si₀.₆₂₅Ge₀.₃₇₅/Si₀.₉₃₇₅Ge₀.₀₆₂₅ on Si(110)", "family": "junctions of silicon, germanium and tin", "design": {"substrate": "Si", "face": "110", "first": "Si0.625Ge0.375", "second": "Si0.9375Ge0.0625"}, "junction": "Si₀.₆₂₅Ge₀.₃₇₅/Si₀.₉₃₇₅Ge₀.₀₆₂₅ on Si(110)", "substrate": "Si", "face": "110", "method": "VASP. Each layer is strained to the substrate's lattice and relaxed in r²SCAN+rVV10. Its band edges are HSE06's, plus the shift that spin–orbit coupling gives the valence edge in r²SCAN. A superlattice of the two, relaxed in r²SCAN, lines them up. An alloy's conduction edge is the centre of its lowest unfolded valley. Its valence edge comes from the centre of its cell's three top levels, split again by the standard three-band formula, with its parents' calculated splitting under this strain and the cell's own strength of spin–orbit coupling.", "check_against_measurements": {"summary": "Against 19 measured junctions on (001), the barrier for holes missed by 0.10 eV on average, which passed narrowly. Most were measured by only one laboratory each, 17 have pure silicon as one side, and only three differ in tin, by up to 10%. The four barriers for electrons all join silicon to alloys with at most 35% germanium, so those in germanium-rich or tin alloys are unchecked, as are junctions of germanium with its tin alloys, the (110) face and the gaps.", "properties": {"barrier for holes": {"bar": "met", "least_change_taken_as_resolved": "0.2 eV"}, "barrier for electrons": {"bar": "missed, with only four measured junctions against the six needed, though those were 0.05 eV off on average", "least_change_taken_as_resolved": "0.2 eV"}}}, "limits": "The atoms are at rest and the interfaces abrupt. Each layer is taken as coherent and uniform, whether or not it could be grown so. This method's gaps are mostly too small, by up to about 0.3 eV in cubic III–V compounds, 0.5 in cubic II–VI ones and 0.9 in ZnO, so it can close a narrow gap that is really open. Against the centre of the top levels in cells of 256 atoms, in r²SCAN without spin–orbit coupling, an alloy's valence edge was mostly within 0.04 eV, but up to 0.12 too low in alloys of very unlike anions, whose highest, partly localised level lay up to 0.18 above it. The small cell also mixes the valleys, so the conduction edge can lie 0.3 eV above the cell's lowest level, and is then uncertain by about 0.1.", "definition": "A barrier is the step in energy that a carrier meets in passing from the first layer into the second, as the mean of the superlattice's two interfaces. For electrons it is the second layer's conduction edge less the first's, and for holes the first layer's valence edge less the second's.", "barriers_eV": {"HSE06": {"electrons": -0.067, "holes": 0.323}, "HSE06 with spin–orbit coupling": {"electrons": -0.067, "holes": 0.34}}, "alignment_as_calculated": "of type II, with electrons in the second layer and holes in the first, whose edges lie 0.73 eV apart, though its smaller barrier is near enough to zero for the method's error to change the type", "first_layer": {"material": "Si0.625Ge0.375", "cell": "one special quasirandom structure of 32 atoms", "unstrained_a_by_Vegards_law_A": 5.514, "mean_strain_in_plane_percent": -1.49, "strain_along_growth_axis_percent": 0.53, "mean_tensile_stress_in_plane_GPa": -2.9, "mean_bond_lengths_A": {"Ge–Ge": 2.418, "Si–Ge": 2.376, "Si–Si": 2.342}, "band_gap_eV": {"HSE06": 0.831, "HSE06 with spin–orbit coupling": 0.795}, "HSE06_valleys_above_conduction_edge_eV": {"Δ": [0.16, 0.16, 0.0], "X": [0.28, 0.26, 0.04], "L": [0.94, 0.97, 0.71, 0.69], "Γ": [1.99]}, "splitting_of_top_two_valence_bands_from_its_parents_under_this_strain_eV": 0.079, "small_cells_own_highest_level_above_the_valence_edge_eV": -0.006, "structure_before_relaxing": {"cell_A": [[7.682, 0.0, 0.0], [0.0, 10.864, 0.0], [0.0, 0.0, 7.868]], "symbols": ["Si", "Si", "Si", "Si", "Ge", "Si", "Si", "Si", "Si", "Si", "Si", "Ge", "Ge", "Si", "Ge", "Ge", "Si", "Si", "Si", "Si", "Ge", "Ge", "Ge", "Si", "Si", "Si", "Ge", "Ge", "Ge", "Ge", "Si", "Si"], "positions_A": [[0.0, 0.0, 0.984], [0.0, 1.358, 2.951], [1.92, 2.716, 2.951], [1.92, 4.074, 0.984], [0.0, 0.0, 4.918], [0.0, 1.358, 6.885], [1.92, 2.716, 6.885], [1.92, 4.074, 4.918], [0.0, 5.432, 0.984], [0.0, 6.79, 2.951], [1.92, 8.148, 2.951], [1.92, 9.506, 0.984], [0.0, 5.432, 4.918], [0.0, 6.79, 6.885], [1.92, 8.148, 6.885], [1.92, 9.506, 4.918], [3.841, 0.0, 0.984], [3.841, 1.358, 2.951], [5.762, 2.716, 2.951], [5.762, 4.074, 0.984], [3.841, 0.0, 4.918], [3.841, 1.358, 6.885], [5.762, 2.716, 6.885], [5.762, 4.074, 4.918], [3.841, 5.432, 0.984], [3.841, 6.79, 2.951], [5.762, 8.148, 2.951], [5.762, 9.506, 0.984], [3.841, 5.432, 4.918], [3.841, 6.79, 6.885], [5.762, 8.148, 6.885], [5.762, 9.506, 4.918]]}, "structure_after_relaxing": {"cell_A": [[7.682, 0.0, 0.0], [0.0, 10.864, 0.0], [0.0, 0.0, 7.839]], "symbols": ["Si", "Si", "Si", "Si", "Ge", "Si", "Si", "Si", "Si", "Si", "Si", "Ge", "Ge", "Si", "Ge", "Ge", "Si", "Si", "Si", "Si", "Ge", "Ge", "Ge", "Si", "Si", "Si", "Ge", "Ge", "Ge", "Ge", "Si", "Si"], "positions_A": [[0.004, 0.058, 0.988], [-0.007, 1.384, 2.916], [1.915, 2.722, 2.929], [1.911, 4.073, 0.984], [-0.021, 0.039, 4.894], [0.024, 1.366, 6.885], [1.896, 2.749, 6.869], [1.91, 4.021, 4.896], [-0.002, 5.436, 0.987], [0.022, 6.768, 2.915], [1.916, 8.109, 2.923], [1.914, 9.526, 1.018], [0.003, 5.431, 4.892], [-0.028, 6.763, 6.884], [1.896, 8.136, 6.875], [1.913, 9.469, 4.863], [3.839, 0.032, 1.008], [3.848, 1.386, 2.915], [5.767, 2.728, 2.925], [5.768, 4.093, 1.016], [3.865, 0.01, 4.87], [3.815, 1.364, 6.885], [5.787, 2.756, 6.873], [5.769, 4.042, 4.865], [3.84, 5.409, 1.008], [3.818, 6.768, 2.914], [5.765, 8.131, 2.951], [5.77, 9.531, 0.961], [3.835, 5.402, 4.868], [3.872, 6.76, 6.884], [5.787, 8.157, 6.849], [5.771, 9.478, 4.916]]}}, "second_layer": {"material": "Si0.9375Ge0.0625", "cell": "one special quasirandom structure of 32 atoms", "unstrained_a_by_Vegards_law_A": 5.445, "mean_strain_in_plane_percent": -0.24, "strain_along_growth_axis_percent": 0.09, "mean_tensile_stress_in_plane_GPa": -0.4, "mean_bond_lengths_A": {"Si–Ge": 2.383, "Si–Si": 2.351}, "band_gap_eV": {"HSE06": 1.087, "HSE06 with spin–orbit coupling": 1.068}, "HSE06_valleys_above_conduction_edge_eV": {"Δ": [0.02, 0.02, 0.0], "X": [0.15, 0.13, 0.11], "L": [1.07, 1.07, 1.03, 1.03], "Γ": [2.15]}, "splitting_of_top_two_valence_bands_from_its_parents_under_this_strain_eV": 0.019, "small_cells_own_highest_level_above_the_valence_edge_eV": -0.001, "structure_before_relaxing": {"cell_A": [[7.682, 0.0, 0.0], [0.0, 10.864, 0.0], [0.0, 0.0, 7.711]], "symbols": ["Si", "Si", "Si", "Si", "Si", "Si", "Si", "Si", "Si", "Si", "Si", "Si", "Si", "Ge", "Si", "Si", "Si", "Si", "Si", "Si", "Si", "Si", "Si", "Si", "Si", "Si", "Si", "Si", "Si", "Si", "Si", "Ge"], "positions_A": [[0.0, 0.0, 0.964], [0.0, 1.358, 2.892], [1.92, 2.716, 2.892], [1.92, 4.074, 0.964], [0.0, 0.0, 4.82], [0.0, 1.358, 6.748], [1.92, 2.716, 6.748], [1.92, 4.074, 4.82], [0.0, 5.432, 0.964], [0.0, 6.79, 2.892], [1.92, 8.148, 2.892], [1.92, 9.506, 0.964], [0.0, 5.432, 4.82], [0.0, 6.79, 6.748], [1.92, 8.148, 6.748], [1.92, 9.506, 4.82], [3.841, 0.0, 0.964], [3.841, 1.358, 2.892], [5.762, 2.716, 2.892], [5.762, 4.074, 0.964], [3.841, 0.0, 4.82], [3.841, 1.358, 6.748], [5.762, 2.716, 6.748], [5.762, 4.074, 4.82], [3.841, 5.432, 0.964], [3.841, 6.79, 2.892], [5.762, 8.148, 2.892], [5.762, 9.506, 0.964], [3.841, 5.432, 4.82], [3.841, 6.79, 6.748], [5.762, 8.148, 6.748], [5.762, 9.506, 4.82]]}, "structure_after_relaxing": {"cell_A": [[7.682, 0.0, 0.0], [0.0, 10.864, 0.0], [0.0, 0.0, 7.707]], "symbols": ["Si", "Si", "Si", "Si", "Si", "Si", "Si", "Si", "Si", "Si", "Si", "Si", "Si", "Ge", "Si", "Si", "Si", "Si", "Si", "Si", "Si", "Si", "Si", "Si", "Si", "Si", "Si", "Si", "Si", "Si", "Si", "Ge"], "positions_A": [[0.001, 0.0, 0.963], [0.004, 1.361, 2.887], [1.924, 2.717, 2.887], [1.924, 4.068, 0.967], [0.023, 0.02, 4.817], [0.004, 1.361, 6.747], [1.92, 2.723, 6.747], [1.924, 4.069, 4.813], [0.004, 5.409, 0.988], [0.003, 6.784, 2.887], [1.921, 8.149, 2.89], [1.924, 9.509, 0.967], [-0.0, 5.415, 4.794], [0.003, 6.783, 6.748], [1.943, 8.169, 6.745], [1.924, 9.51, 4.814], [3.84, 0.005, 0.967], [3.838, 1.361, 2.887], [5.758, 2.712, 2.891], [5.758, 4.067, 0.967], [3.818, 0.025, 4.814], [3.838, 1.362, 6.747], [5.762, 2.717, 6.744], [5.758, 4.068, 4.814], [3.837, 5.429, 0.964], [3.838, 6.784, 2.887], [5.761, 8.13, 2.866], [5.758, 9.509, 0.966], [3.841, 5.435, 4.817], [3.837, 6.785, 6.747], [5.738, 8.149, 6.767], [5.758, 9.509, 4.813]]}}, "superlattice_before_relaxing": {"cell_A": [[7.682, 0.0, 0.0], [0.0, 10.864, 0.0], [0.0, 0.0, 31.093]], "symbols": ["Si", "Si", "Si", "Si", "Ge", "Si", "Si", "Si", "Si", "Si", "Si", "Ge", "Ge", "Si", "Ge", "Ge", "Si", "Si", "Si", "Si", "Ge", "Ge", "Ge", "Si", "Si", "Si", "Ge", "Ge", "Ge", "Ge", "Si", "Si", "Si", "Si", "Si", "Si", "Ge", "Si", "Si", "Si", "Si", "Si", "Si", "Ge", "Ge", "Si", "Ge", "Ge", "Si", "Si", "Si", "Si", "Ge", "Ge", "Ge", "Si", "Si", "Si", "Ge", "Ge", "Ge", "Ge", "Si", "Si", "Si", "Si", "Si", "Si", "Si", "Si", "Si", "Si", "Si", "Si", "Si", "Si", "Si", "Ge", "Si", "Si", "Si", "Si", "Si", "Si", "Si", "Si", "Si", "Si", "Si", "Si", "Si", "Si", "Si", "Si", "Si", "Ge", "Si", "Si", "Si", "Si", "Si", "Si", "Si", "Si", "Si", "Si", "Si", "Si", "Si", "Ge", "Si", "Si", "Si", "Si", "Si", "Si", "Si", "Si", "Si", "Si", "Si", "Si", "Si", "Si", "Si", "Si", "Si", "Ge"], "positions_A": [[0.004, 0.058, 0.988], [7.675, 1.384, 2.916], [1.915, 2.722, 2.929], [1.911, 4.073, 0.984], [7.661, 0.039, 4.894], [0.024, 1.366, 6.885], [1.896, 2.749, 6.869], [1.91, 4.021, 4.896], [7.68, 5.436, 0.987], [0.022, 6.768, 2.915], [1.916, 8.109, 2.923], [1.914, 9.526, 1.018], [0.003, 5.431, 4.892], [7.654, 6.763, 6.884], [1.896, 8.136, 6.875], [1.913, 9.469, 4.863], [3.839, 0.032, 1.008], [3.848, 1.386, 2.915], [5.767, 2.728, 2.925], [5.768, 4.093, 1.016], [3.865, 0.01, 4.87], [3.815, 1.364, 6.885], [5.787, 2.756, 6.873], [5.769, 4.042, 4.865], [3.84, 5.409, 1.008], [3.818, 6.768, 2.914], [5.765, 8.131, 2.951], [5.77, 9.531, 0.961], [3.835, 5.402, 4.868], [3.872, 6.76, 6.884], [5.787, 8.157, 6.849], [5.771, 9.478, 4.916], [0.004, 0.058, 8.827], [7.675, 1.384, 10.755], [1.915, 2.722, 10.768], [1.911, 4.073, 8.823], [7.661, 0.039, 12.733], [0.024, 1.366, 14.724], [1.896, 2.749, 14.708], [1.91, 4.021, 12.735], [7.68, 5.436, 8.826], [0.022, 6.768, 10.754], [1.916, 8.109, 10.762], [1.914, 9.526, 8.857], [0.003, 5.431, 12.731], [7.654, 6.763, 14.723], [1.896, 8.136, 14.714], [1.913, 9.469, 12.702], [3.839, 0.032, 8.847], [3.848, 1.386, 10.754], [5.767, 2.728, 10.764], [5.768, 4.093, 8.855], [3.865, 0.01, 12.709], [3.815, 1.364, 14.724], [5.787, 2.756, 14.712], [5.769, 4.042, 12.704], [3.84, 5.409, 8.847], [3.818, 6.768, 10.753], [5.765, 8.131, 10.79], [5.77, 9.531, 8.8], [3.835, 5.402, 12.707], [3.872, 6.76, 14.723], [5.787, 8.157, 14.688], [5.771, 9.478, 12.755], [0.001, 0.0, 16.641], [0.004, 1.361, 18.565], [1.924, 2.717, 18.565], [1.924, 4.068, 16.645], [0.023, 0.02, 20.495], [0.004, 1.361, 22.425], [1.92, 2.723, 22.426], [1.924, 4.069, 20.492], [0.004, 5.409, 16.666], [0.003, 6.784, 18.565], [1.921, 8.149, 18.568], [1.924, 9.509, 16.645], [7.682, 5.415, 20.472], [0.003, 6.783, 22.426], [1.943, 8.169, 22.423], [1.924, 9.51, 20.492], [3.84, 0.005, 16.645], [3.838, 1.361, 18.565], [5.758, 2.712, 18.569], [5.758, 4.067, 16.645], [3.818, 0.025, 20.492], [3.838, 1.362, 22.425], [5.762, 2.717, 22.422], [5.758, 4.068, 20.492], [3.837, 5.429, 16.642], [3.838, 6.784, 18.565], [5.761, 8.13, 18.545], [5.758, 9.509, 16.644], [3.841, 5.435, 20.495], [3.837, 6.785, 22.425], [5.738, 8.149, 22.445], [5.758, 9.509, 20.491], [0.001, 0.0, 24.349], [0.004, 1.361, 26.272], [1.924, 2.717, 26.272], [1.924, 4.068, 24.352], [0.023, 0.02, 28.203], [0.004, 1.361, 30.133], [1.92, 2.723, 30.133], [1.924, 4.069, 28.199], [0.004, 5.409, 24.373], [0.003, 6.784, 26.273], [1.921, 8.149, 26.275], [1.924, 9.509, 24.352], [7.682, 5.415, 28.179], [0.003, 6.783, 30.134], [1.943, 8.169, 30.13], [1.924, 9.51, 28.2], [3.84, 0.005, 24.352], [3.838, 1.361, 26.273], [5.758, 2.712, 26.276], [5.758, 4.067, 24.353], [3.818, 0.025, 28.199], [3.838, 1.362, 30.133], [5.762, 2.717, 30.129], [5.758, 4.068, 28.199], [3.837, 5.429, 24.349], [3.838, 6.784, 26.272], [5.761, 8.13, 26.252], [5.758, 9.509, 24.352], [3.841, 5.435, 28.202], [3.837, 6.785, 30.133], [5.738, 8.149, 30.152], [5.758, 9.509, 28.199]]}, "superlattice_after_relaxing": {"cell_A": [[7.682, 0.0, 0.0], [0.0, 10.864, 0.0], [0.0, 0.0, 31.093]], "symbols": ["Si", "Si", "Si", "Si", "Ge", "Si", "Si", "Si", "Si", "Si", "Si", "Ge", "Ge", "Si", "Ge", "Ge", "Si", "Si", "Si", "Si", "Ge", "Ge", "Ge", "Si", "Si", "Si", "Ge", "Ge", "Ge", "Ge", "Si", "Si", "Si", "Si", "Si", "Si", "Ge", "Si", "Si", "Si", "Si", "Si", "Si", "Ge", "Ge", "Si", "Ge", "Ge", "Si", "Si", "Si", "Si", "Ge", "Ge", "Ge", "Si", "Si", "Si", "Ge", "Ge", "Ge", "Ge", "Si", "Si", "Si", "Si", "Si", "Si", "Si", "Si", "Si", "Si", "Si", "Si", "Si", "Si", "Si", "Ge", "Si", "Si", "Si", "Si", "Si", "Si", "Si", "Si", "Si", "Si", "Si", "Si", "Si", "Si", "Si", "Si", "Si", "Ge", "Si", "Si", "Si", "Si", "Si", "Si", "Si", "Si", "Si", "Si", "Si", "Si", "Si", "Ge", "Si", "Si", "Si", "Si", "Si", "Si", "Si", "Si", "Si", "Si", "Si", "Si", "Si", "Si", "Si", "Si", "Si", "Ge"], "positions_A": [[0.004, 0.051, 0.971], [7.676, 1.38, 2.901], [1.919, 2.716, 2.939], [1.926, 4.062, 1.001], [7.66, 0.038, 4.884], [0.025, 1.364, 6.878], [1.896, 2.747, 6.867], [1.909, 4.019, 4.897], [7.686, 5.401, 1.004], [0.02, 6.761, 2.908], [1.918, 8.108, 2.894], [1.926, 9.518, 0.969], [0.004, 5.433, 4.89], [7.654, 6.76, 6.883], [1.896, 8.133, 6.865], [1.912, 9.464, 4.844], [3.836, 0.064, 0.975], [3.848, 1.383, 2.908], [5.763, 2.729, 2.909], [5.756, 4.072, 0.977], [3.866, 0.004, 4.86], [3.814, 1.361, 6.876], [5.787, 2.754, 6.862], [5.771, 4.04, 4.852], [3.837, 5.427, 0.97], [3.82, 6.763, 2.897], [5.764, 8.132, 2.952], [5.756, 9.539, 0.968], [3.835, 5.398, 4.855], [3.873, 6.755, 6.875], [5.787, 8.153, 6.851], [5.773, 9.474, 4.919], [0.004, 0.056, 8.821], [7.676, 1.385, 10.748], [1.916, 2.723, 10.761], [1.912, 4.07, 8.818], [7.661, 0.036, 12.723], [0.022, 1.346, 14.724], [1.896, 2.73, 14.699], [1.911, 4.012, 12.731], [7.681, 5.431, 8.822], [0.022, 6.759, 10.75], [1.916, 8.103, 10.764], [1.915, 9.523, 8.854], [0.005, 5.428, 12.73], [7.652, 6.77, 14.715], [1.895, 8.148, 14.742], [1.914, 9.464, 12.708], [3.84, 0.031, 8.842], [3.848, 1.387, 10.748], [5.767, 2.729, 10.758], [5.768, 4.089, 8.846], [3.865, 0.009, 12.701], [3.818, 1.344, 14.728], [5.788, 2.744, 14.708], [5.769, 4.037, 12.703], [3.84, 5.405, 8.839], [3.818, 6.759, 10.75], [5.766, 8.124, 10.792], [5.77, 9.527, 8.802], [3.834, 5.399, 12.71], [3.874, 6.767, 14.724], [5.787, 8.173, 14.701], [5.771, 9.477, 12.754], [0.0, 0.009, 16.659], [0.004, 1.368, 18.579], [1.92, 2.725, 18.555], [1.91, 4.078, 16.628], [0.025, 0.023, 20.505], [0.003, 1.366, 22.433], [1.92, 2.727, 22.428], [1.925, 4.07, 20.49], [-0.002, 5.441, 16.648], [0.006, 6.788, 18.57], [1.919, 8.15, 18.596], [1.912, 9.518, 16.692], [7.681, 5.412, 20.472], [0.003, 6.785, 22.426], [1.944, 8.171, 22.432], [1.926, 9.516, 20.509], [3.843, -0.025, 16.68], [3.837, 1.367, 18.571], [5.762, 2.711, 18.585], [5.77, 4.087, 16.684], [3.816, 0.035, 20.502], [3.838, 1.368, 22.435], [5.762, 2.721, 22.433], [5.756, 4.07, 20.504], [3.841, 5.408, 16.68], [3.835, 6.787, 18.58], [5.763, 8.127, 18.543], [5.772, 9.502, 16.639], [3.841, 5.437, 20.506], [3.837, 6.787, 22.435], [5.737, 8.153, 22.444], [5.756, 9.515, 20.488], [0.001, 0.004, 24.354], [0.003, 1.362, 26.279], [1.924, 2.718, 26.279], [1.924, 4.07, 24.358], [0.024, 0.024, 28.212], [0.007, 1.383, 30.133], [1.92, 2.742, 30.143], [1.923, 4.077, 28.202], [0.003, 5.412, 24.377], [0.003, 6.79, 26.276], [1.921, 8.154, 26.274], [1.923, 9.514, 24.356], [7.68, 5.416, 28.18], [0.005, 6.776, 30.142], [1.945, 8.157, 30.106], [1.924, 9.514, 28.195], [3.84, 0.009, 24.358], [3.837, 1.362, 26.279], [5.758, 2.711, 26.283], [5.758, 4.07, 24.362], [3.817, 0.029, 28.208], [3.834, 1.384, 30.13], [5.762, 2.73, 30.134], [5.758, 4.073, 28.201], [3.838, 5.431, 24.357], [3.838, 6.79, 26.275], [5.761, 8.135, 26.25], [5.758, 9.514, 24.35], [3.842, 5.435, 28.199], [3.835, 6.776, 30.133], [5.737, 8.133, 30.141], [5.758, 9.511, 28.201]]}, "run_times": ["r²SCAN+rVV10 relaxation of a strained layer in VASP, 2 runs (32 atoms): 583 to 958 s each on 16 vCPUs (AMD EPYC).", "r²SCAN and HSE06 levels of a strained layer in VASP, 2 runs (32 atoms): 427 to 990 s each on 16 vCPUs (AMD EPYC).", "r²SCAN levels of a strained layer, without and with spin–orbit coupling, in VASP, 2 runs (32 atoms): 340 to 470 s each on 16 vCPUs (AMD EPYC, Intel Xeon).", "r²SCAN relaxation of the superlattice in VASP (128 atoms): 1,253 s on 60 vCPUs (AMD EPYC)."]}